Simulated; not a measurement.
{"formula": "BaSeO4", "space_group": "I4_1/a", "property": "Bader charges", "method": {"name": "r²SCAN, with Bader's analysis of the density", "program": "our DFT code", "known_error": "In our tests on over 100 crystals, our DFT code's and VASP's mean charges of an element differed by 0.01 e in the median, and by about 0.3 e at most, in perchlorates, where our DFT code's match a calculation with all the electrons."}, "notes": ["A Bader charge is not an oxidation state: in a salt it's usually smaller, and in an alloy it also counts how the atoms share the space.", "Our own script averages the atoms' charges, and gives any maximum of the density on a bond between two like atoms of a non-metal or metalloid to those atoms.", "The remaining notes are on the crystal's structure and ground state.", "The gap in r²SCAN is typically 20 to 30% too narrow, by our tests."], "structure": {"origin_choice": 2, "cell": {"a": 5.418, "c": 12.989}, "sites": [["Ba", "4a", 0, 0.25, 0.125], ["Se", "4b", 0, 0.25, 0.625], ["O", "16f", 0.0879, 0.0135, 0.6956]], "relaxed_in": "r²SCAN", "starting_structure": "a calculated one from the Open Quantum Materials Database"}, "values": {"mean_charges_e": {"Ba": 1.72, "Se": 2.99, "O": -1.18}, "mean_basin_volumes_Å3": {"Ba": 24.0, "Se": 8.0, "O": 15.9}}, "ground_state": {"method": "r²SCAN", "program": "our DFT code", "energy_above_hull_meV_per_atom": 23, "magnetic_order": "none"}, "notes_on_the_results": {"notes": ["The remaining notes are on the crystal's structure and ground state.", "The crystal lies 23 meV per atom above another structure of this formula, a measured one (COD 8102886) in space group Pnma."]}, "run_times": {"this_property": ["Our DFT code, r²SCAN single point with Bader charges (12 atoms, 200 k-points): 12 s on 4 vCPUs (AMD EPYC)."]}}